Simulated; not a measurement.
{"subject": "Diffusion of one Rh adatom on bare TiC(100)", "series": ["Adatoms on bare TiC(100), in which the adatom changes", "Rh adatoms on bare faces of compounds and semiconductors, in which the substrate changes"], "substrate": "The cell has Ti₃₆C₃₆ and one adatom, in 9.17 × 9.17 Å at 90°, and is 22.0 Å high. The slab was cut from the bulk crystal, with 4 atomic layers. The lowest 2 are held at the bulk's places. Its lattice constants are r²SCAN+rVV10's. The clean slab was relaxed in each semilocal method, also from one random shake, which found nothing lower by over 0.02 eV.", "method": {"r²SCAN+rVV10": "Plane-wave PAW in the DFT code, with a cutoff of 450 eV (the middle of a smooth one), 4 × 4 k-points shifted off Γ, Gaussian smearing of 0.15 eV extrapolated to zero, and a dipole correction. Spin is collinear, with a free moment. Each site and saddle is converged to 0.03 eV/Å on DFT's own forces, and each saddle's DFT curvature along its path is negative or nearly zero, unless a doubt says otherwise. Forces had an SCF tolerance of 1e-6 eV an atom, which is looser than the default. Each energy had the default, and the program's search for lower electronic states.", "rev-vdW-DF2": "Converged in the same way in the same cell, with a cutoff of 420 eV. Its points began at r²SCAN+rVV10's, and it had no search of its own for other sites or paths.", "RPBE": "Converged in the same way in the same cell, with a cutoff of 420 eV. Its points began at r²SCAN+rVV10's, and it had no search of its own for other sites or paths.", "search": "The learned potential PET-MAD-S v1.6.0 and then PET-OMAD-S v1.0.0, corrected to this case's 14 r²SCAN+rVV10 points, proposed the structures. From 6 unlike places it found 2 sites and traced 2 paths between sites. Exchange with the surface's atoms isn't covered. Every energy here is DFT's, but which sites a saddle joins, and the stability of each point in other directions, rest on that corrected potential.", "left_out": "The energies have no zero-point or thermal part, and no spin–orbit coupling. The cell is neutral, and the surface has no defects but those named."}, "known_errors": ["Against 87 measured barriers on flat faces, mostly of metals, r²SCAN+rVV10's median error is 26% (0.08 eV), more often too high than too low, which misses our mark of 20%. Between cases that share an adatom or a substrate and differ by over 0.1 eV, it has the right order in 169 of 186 pairs, with a mean error of 47% of the mean difference. The measurements have errors too, and those of different laboratories sometimes differ severalfold. Only 9 of them aren't on metals (Ge(001), Si(001), TiO2(110), graphene), and there the median error is 31% (0.09 eV), or 26% in PBEsol.", "Against 26 measured adsorption energies of metal atoms, nearly all on metals, r²SCAN+rVV10's median error is 26% (0.53 eV; always guessing the measured median gives 15%), and it binds too strongly in 21. That misses our mark of 10%.", "A harder search from other starts, begun on another potential, was made for 19 random cases of this sort (4 slower ones, on the less symmetric faces above all, had not ended, and may do worse). It changed 1 of 18 barriers by over 0.03 eV (+0.12 eV), and 3 more had a value in only one of the searches. Rearranged structures are only met by chance, and it met one over 0.1 eV below the usual search's lowest in 4 of those cases. In one its lowest site was 0.1 eV (3%) lower.", "Thicker or wider slabs of this sort weren't tried with an adatom."], "meanings": "An adsorption energy is from the clean slab and the free atom, and is negative where the atom binds. A barrier for hopping is the highest saddle on the lowest route that was found from the adatom's lowest site to a copy of it, less that site's energy. A structure counts as rearranged, and not as a site, if an atom of the slab has left its place, or if the adatom lies over 2 Å below where it would touch the slab from above (by covalent radii).", "energies_eV": {"barrier for hopping, in the easiest direction": {"r²SCAN+rVV10": 0.293, "rev-vdW-DF2": 0.213, "RPBE": 0.223}, "adsorption energy": {"r²SCAN+rVV10": -4.131, "rev-vdW-DF2": -4.601, "RPBE": -3.634}}, "agreement_between_methods": ["The barrier for hopping spans 0.080 eV among these 3 methods, or 33% of their mean size.", "The adsorption energy spans 0.967 eV among these 3 methods, or 23% of their mean size.", "They agree on the sign of each energy that more than one of them gives."], "rates_per_second": {"about": "At 25, 100, 250 and 400 °C, for crossing one copy of that saddle from the site that its barrier counts from, by transition-state theory with no tunnelling or recrossing. Every method takes r²SCAN+rVV10's prefactors, which treat the adatom alone, on a held slab, as a quantum harmonic oscillator. The prefactors haven't been checked against measurements, and an error of 0.1 eV in a barrier changes a rate 49-fold at 25 °C and 5.6-fold at 400 °C.", "hopping, in the easiest direction": {"prefactor": "4.2e12, 4.2e12, 4.2e12, 4.2e12 (from vibrations of 3.1, 3.4 and 6.6 THz at the site, and 2.4 and 7.0 THz across the saddle)", "r²SCAN+rVV10": "4.7e7, 4.6e8, 6.3e9, 2.7e10", "rev-vdW-DF2": "1.1e9, 5.6e9, 3.7e10, 1.1e11", "RPBE": "7.2e8, 4.1e9, 3.0e10, 8.9e10", "fastest_over_slowest": "23, 12, 5.9, 4"}}, "routes_in_r²SCAN+rVV10": {"barrier for hopping, in the easiest direction": "Routes of this height span the whole plane. On the corrected potential one of them has 2 moves, of 1.5 and 1.5 Å, and advances by (0.0, -3.1) Å."}, "sites_and_saddles_in_r²SCAN+rVV10": {"lowest site": {"nearest_neighbours_A": "2 C at 2.09, 2 Ti at 2.40", "height_over_the_clean_slab's_outermost_atom_A": 1.61, "most_displaced_atom_of_the_slab": "C, by 0.15 Å", "adatom's_Bader_charge_e": -0.06, "adatom's_Hirshfeld_moment_muB": 0.0, "change_in_the_work_function_eV": -0.46, "atoms_around_the_adatom_A": "Rh 0.00 0.00 0.00; C 1.50 0.00 -1.46; C -1.50 0.00 -1.46; Ti 0.00 1.65 -1.74; Ti 0.00 -1.65 -1.74; C 1.53 3.08 -1.63; C -1.53 3.08 -1.63; C 1.53 -3.08 -1.63; C -1.53 -3.08 -1.63; Ti 3.07 1.55 -1.70; Ti 3.07 -1.55 -1.70; Ti -3.07 1.55 -1.70; Ti -3.07 -1.55 -1.70; Ti 1.51 0.00 -3.80; Ti -1.51 0.00 -3.80; C 0.00 1.53 -3.82; C 0.00 -1.53 -3.82"}, "saddle of the hop": {"energy_over_the_lowest_site_eV": 0.293, "nearest_neighbours_A": "1 C at 1.91, 2 Ti at 2.51", "height_over_the_clean_slab's_outermost_atom_A": 1.7, "most_displaced_atom_of_the_slab": "Ti, by 0.07 Å", "adatom's_Bader_charge_e": -0.22, "adatom's_Hirshfeld_moment_muB": 0.0, "change_in_the_work_function_eV": -0.36, "adatom's_rough_share_of_the_motion_along_the_path": 0.77, "atoms_around_the_adatom_A": "Rh 0.00 0.00 0.00; C 0.00 0.83 -1.72; Ti 1.59 -0.74 -1.79; Ti -1.59 -0.74 -1.79; C 0.00 -2.26 -1.65; Ti 1.55 2.36 -1.79; Ti -1.55 2.36 -1.79; C 3.08 0.81 -1.71; C -3.08 0.81 -1.71; Ti 0.00 0.80 -3.87; C 3.07 -2.26 -1.71; C -3.07 -2.26 -1.71"}, "other site 1": {"energy_over_the_lowest_site_eV": 0.194, "nearest_neighbours_A": "1 C at 1.85, 2 Ti at 2.84, 1 Ti at 2.85, 1 Ti at 2.86", "height_over_the_clean_slab's_outermost_atom_A": 1.74, "most_displaced_atom_of_the_slab": "C, by 0.11 Å", "adatom's_Bader_charge_e": -0.34, "adatom's_Hirshfeld_moment_muB": 0.0, "change_in_the_work_function_eV": -0.43, "atoms_around_the_adatom_A": "Rh 0.00 0.00 0.00; C -0.01 0.00 -1.85; Ti 1.54 1.55 -1.82; Ti 1.54 -1.55 -1.82; Ti -1.56 1.55 -1.82; Ti -1.56 -1.55 -1.82; C 3.06 0.00 -1.74; C -0.01 3.07 -1.74; C -0.01 -3.08 -1.74; C -3.09 0.00 -1.74; Ti -0.01 0.00 -3.91"}}, "clean_surface": {"work_function_eV": {"r²SCAN+rVV10": 4.51, "rev-vdW-DF2": 4.66, "RPBE": 4.27}, "top_layer's_d_band_centre_from_the_Fermi_level_eV": {"r²SCAN+rVV10": {"Ti": 1.91}}}, "free_atom": {"moment_muB": {"r²SCAN+rVV10": 3.0, "rev-vdW-DF2": 3.0, "RPBE": 3.0}}, "run_times": ["r²SCAN+rVV10 relaxation of a clean slab (72 atoms): 227 s on 16 vCPUs (AMD EPYC).", "search for sites and paths on the learned potential PET-MAD-S v1.6.0 (73 atoms): 123 s on 8 vCPUs (AMD EPYC).", "r²SCAN+rVV10 single points that steer the search in the DFT code, 2 runs (73 atoms): 198 to 489 s each on 16 vCPUs (AMD EPYC, Intel Xeon).", "search for sites and paths on the learned potential PET-OMAD-S v1.0.0, corrected to the DFT points so far, 3 runs (73 atoms): 155 to 336 s each on 8 vCPUs (AMD EPYC, Intel Xeon).", "r²SCAN+rVV10 points that settle a minimum, and its search for lower states, in the DFT code, 2 runs (73 atoms): 633 to 765 s each on 16 vCPUs (AMD EPYC 9755, Intel Xeon).", "r²SCAN+rVV10 points that settle a saddle, and its search for lower states, in the DFT code (73 atoms): 984 s on 16 vCPUs (Intel Xeon).", "r²SCAN+rVV10 single point of a clean slab, with the search for lower states, in the DFT code (72 atoms): 916 s on 16 vCPUs (Intel Xeon).", "r²SCAN+rVV10 states of a free atom in the DFT code (1 atoms): 35 s on 8 vCPUs (AMD EPYC).", "r²SCAN+rVV10 single points for the adatom's vibrations in the DFT code, 2 runs (73 atoms): 287 to 317 s each on 16 vCPUs (Intel Xeon).", "rev-vdW-DF2 relaxation of a clean slab, 2 runs (72 atoms): 14 to 147 s each on 16 vCPUs (AMD EPYC).", "rev-vdW-DF2 single point of a clean slab, with the search for lower states, in the DFT code (72 atoms): 226 s on 16 vCPUs (Intel Xeon).", "rev-vdW-DF2 states of a free atom in the DFT code (1 atoms): 26 s on 8 vCPUs (AMD EPYC).", "rev-vdW-DF2 points that settle a minimum, and its search for lower states, in the DFT code, 2 runs (73 atoms): 376 to 391 s each on 16 vCPUs (Intel Xeon, Intel Xeon 6975P-C).", "rev-vdW-DF2 points that settle a saddle, and its search for lower states, in the DFT code (73 atoms): 445 s on 16 vCPUs (Intel Xeon).", "RPBE relaxation of a clean slab, 2 runs (72 atoms): 15 to 129 s each on 16 vCPUs (AMD EPYC).", "RPBE single point of a clean slab, with the search for lower states, in the DFT code (72 atoms): 181 s on 16 vCPUs (Intel Xeon).", "RPBE states of a free atom in the DFT code (1 atoms): 13 s on 8 vCPUs (AMD EPYC).", "RPBE points that settle a minimum, and its search for lower states, in the DFT code, 2 runs (73 atoms): 172 to 189 s each on 16 vCPUs (AMD EPYC).", "RPBE points that settle a saddle, and its search for lower states, in the DFT code (73 atoms): 373 s on 16 vCPUs (AMD EPYC)."]}